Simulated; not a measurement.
{"formula": "Y3Pt4Al4", "space_group": "Immm", "property": "optical response and colour of a metal", "method": {"name": "r²SCAN", "program": "dft", "known_error": "In our tests on 21 metals, its reflectance near 633 nm missed the measured one by 4 percentage points in the median, but by 19 to 28 in copper, TiN and AuAl₂, and in an earlier test by 38 in VN."}, "notes": ["The spectrum is that of independent particles, without local fields or spin–orbit coupling. The free electrons' damping isn't calculated, but taken as 0.1 eV. The transitions between bands are smeared by 0.1 eV, and their lifetimes, which would smooth peaks and dips, are left out.", "A reflectance is a flat surface's at normal incidence, and the colour is that of its mirror reflection in daylight. They and ε are means over polarisations. The film is free-standing and has that mean ε, and the sunlight is AM1.5G. The sphere is far smaller than the wavelength, and a value for a range is a mean over photon energy.", "The lowest plasmon is taken as the first energy at which ε₁ rises through zero with an ε₂ under 2, or under 5 if that zero is sharp. The strongest peak of energy loss can lie far higher. Over 8 eV ε₁ often grazes zero, so the plasmon can be many eV wide, and another zero could have counted. Its energy hasn't been tested against measurement."], "structure": {"cell": {"a": 4.118, "b": 7.168, "c": 14.11}, "sites": [["Y", "2a", 0, 0, 0], ["Y", "4j", 0.5, 0, 0.3805], ["Pt", "4h", 0, 0.205, 0.5], ["Pt", "4i", 0, 0, 0.217], ["Al", "8l", 0, 0.3025, 0.3221]], "relaxed_in": "r²SCAN", "starting_structure": "a guess, made by putting other elements into a known structure and scaling its cell"}, "values": {"unscreened_plasma_energy_of_free_electrons_eV": 3.77, "least_unscreened_plasma_energy_over_polarisations_eV": 3.1, "polarisation_of_plasmon_and_onset": "along a", "lowest_plasmon_eV": 14.82, "interband_onset_eV": null, "reflectance_percent": {"450 nm": 48, "550 nm": 52, "633 nm": 59, "650 nm": 60}, "permittivity_at_633_nm": {"ε1": -5.6, "ε2": 16}, "interband_ε2": {"0.5 eV": 84, "0.75 eV": 55, "1 eV": 34, "1.25 eV": 29, "1.5 eV": 25, "2 eV": 15, "3 eV": 11, "5 eV": 6.4}, "plasmonic_quality_−ε1/ε2_at_633_nm": 0.35, "colour_CIELAB": {"L*": 78, "a*": 5, "b*": 6, "C*": 7}, "sunlight_absorbed_by_an_opaque_piece_percent": 39, "daylight_through_a_10_nm_film_percent": 32, "width_of_hyperbolic_range_eV": 0.0, "absorption_of_a_small_sphere_in_water_um2_per_um3": {"400 to 700 nm": 20, "700 to 1350 nm": 5.0}, "mean_interband_ε2_from_800_to_2500_nm": 42}, "ground_state": {"method": "r²SCAN", "program": "dft", "energy_above_hull_meV_per_atom": 14, "magnetic_order": "none"}, "notes_on_the_results": {"notes": ["The free electrons' plasma energy is 3.77 eV (4.8 along a, 3.1 along b and 3.1 along c). The plasmon is given for light polarised along a, where the crystal conducts best. That polarisation's ε₁ first rises through zero at 2.51 eV, but with an ε₂ of 11 that is too damped to count as a plasmon. The lowest zero that is sharp, or has little loss, is the plasmon at 14.82 eV.", "For light polarised along a, the ε₂ of the transitions between bands is already over 1 at 0.3 eV, the lowest energy that is looked at, so no onset is given. A clear window, in which it stays under 1 just above the plasmon, is looked for only where the plasmon lies under 5 eV.", "At 633 nm, depending on the polarisation, it reflects 57% along a, 56% along b and 64% along c, a contrast of 7 points by the unrounded values.", "The absorption of a small sphere of it in water has no strong, clear peak between 0.5 and 5 eV, but rises to 64 μm² per μm³ by 5 eV. The sphere's plasmon needs ε₁ near −3.5 and a small ε₂.", "From 4.28 eV to 5.53 eV, ε₁ is negative for one polarisation and positive for another, and that is the widest of several such stretches. But to count as hyperbolic it has to be larger in size than ε₂ in both, and no such range is 0.05 eV wide. Within that stretch it comes nearest at 4.87 eV, where ε is 1.4 + 6.7i along a, −1.1 + 5.6i along b and −0.23 + 6.2i along c."]}, "run_times": {"this_property": ["r²SCAN single point with independent-particle optics (11 atoms, 288 k-points, 144-point k-mesh for the optics, 157 bands, k·p interpolation between the k-points): 1.8 min on 4 vCPUs (AMD EPYC)."]}}